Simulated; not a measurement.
{"formula": "Ti4VIn3", "space_group": "P4/mmm", "property": "surface energy and work function", "of": {"face": "(2 0 3)", "terminations": ["In (out of TiIn), with Ti (out of TiIn) at 0.61 Å and Ti at 0.90 Å beneath it as cut", "In (out of TiIn), with In at 0.29 Å, Ti (out of TiIn) at 0.61 Å and Ti at 0.90 Å beneath it as cut"]}, "method": {"name": "r²SCAN on a slab", "program": "dft"}, "notes": ["The cut isn't flat, but goes round some atoms.", "The cut breaks 25.0 Ti–In (2.95 to 2.97 Å), 8.3 Ti–Ti (3.16 to 3.18 Å), 8.3 Ti–V (2.65 Å), 6.2 In–In (3.16 Å) and 2.1 V–V (3.16 Å) bonds per nm², for the two new faces together.", "The slab's two sides differ, so its energy and stress are their means, and any pair of numbers is in the order of the terminations.", "The slab is bare and stoichiometric. A learned potential (PET-OMat) chose its cut and starting positions, from which r²SCAN relaxed it, with its middle held.", "The remaining notes are on the crystal's structure and ground state.", "r²SCAN can give a metal moments that are too large, or that the real one lacks, and can choose the wrong order."], "caution": "Some of these results are doubtful; see the notes after them.", "values": {"mean_surface_energy_J_per_m2": null, "work_function_eV": null}, "structure": {"cell": {"a": 3.151, "c": 14.565}, "sites": [["Ti", "2g", 0, 0, 0.0979], ["Ti", "2g", 0, 0, 0.3648], ["V", "1c", 0.5, 0.5, 0], ["In", "1d", 0.5, 0.5, 0.5], ["In", "2h", 0.5, 0.5, 0.2317]], "relaxed_in": "r²SCAN", "starting_structure": "a calculated one from the Alexandria database", "slab": {"atoms": 64, "thickness_A": 12.0, "surface_cell": {"a": 3.14, "b": 30.64, "gamma": 90.0}}}, "ground_state": {"method": "r²SCAN", "program": "dft", "energy_above_hull_meV_per_atom": 35, "magnetic_order": "ferrimagnetic", "kind_of_order_is_decided_in_this_method": false}, "notes_on_the_results": {"notes": ["The slab, or the cell that it's set against, may not have kept the crystal's state of spins and orbitals. So its figures are unreliable, and none is given as a value.", "The remaining notes are on the crystal's structure and ground state.", "In its magnetic order, a distortion strains the crystal by up to 0.4%, which is averaged out in the structure that is given."], "on_the_method": {"known_error": "None applies, since it gives no value."}}, "run_times": {"this_property": ["The learned potential PET-OMat, first guess at the structure, which DFT may not use (32 atoms): 10 s on 4 vCPUs (AMD EPYC).", "The learned potential PET-OMat, screening and relaxations of candidate slabs, 3 runs (at most 96 atoms): from 49 s (1 face) to 2.5 min (3 faces) on 16 vCPUs, summing to 4.5 min.", "r²SCAN relaxation in a fixed cell, 5 runs (spin-polarised, cell with vacuum): from 3.4 min (32 atoms, 72 k-points, 4 steps) to 26 min (64 atoms, 24 k-points, 9 steps) on 16 vCPUs, summing to 79 min.", "r²SCAN single point, 8 runs (spin-polarised): from 2.4 min (32 atoms, 162 k-points, cell with vacuum) to 12 min (64 atoms, 36 k-points, cell with vacuum) on 16 vCPUs, summing to 50 min.", "Together these used 36 vCPU-hours.", "These runs were for 5 cuts of its faces together."]}}